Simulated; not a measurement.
{"title": "The residual resistivity of NiSi (MnP type) with Ag on sites of Ni, 12.0 for each 100 of all its sites, which is 24% of its Ni sites", "composition, at.%": {"Ni": 38.0, "Si": 50.0, "Ag": 12.0}, "the perfect crystal": "NiSi (MnP type), Pnma (62)", "series": ["The residual resistivity of NiSi (MnP type) with Ag on sites of Ni", "The residual resistivity of NiSi (MnP type) with defects, about 12 for each 100 of all the crystal's sites", "The residual resistivity of silicides with Ag on sites of the other element, about 12 for each 100 of all the crystal's sites"], "method": "The Kubo–Greenwood formula, summed by our own script on the levels and velocities of plane-wave PAW DFT in VASP 6.6.1, in r²SCAN, PBEsol and LDA, all on structures that PBEsol relaxed at 400 eV on 2×2×2 k-points. Each method has one self-consistent run on each cell, on 8 other inequivalent k-points, at 400 eV, with a Gaussian smearing of 0.1 eV and the PBE PAW datasets Si, Ni and Ag. These cells have no spin, since PBEsol, begun with parallel moments, had kept none over 0.15 μB by the end of its relaxation, though its iterations can lose weak ones. A periodic cell conducts perfectly by itself, so each one's conductivity, as a mean over directions, was summed with an added scattering rate η of 0.1 to 0.5 eV (a Lorentzian's half width), and fitted to 1/(ρ + aη) + cη. The result is the cells' mean ρ, and the extrapolation is our own. The atoms are at rest, so it leaves out phonons, as well as grain boundaries, surfaces, spin–orbit coupling and localisation beyond the cell.", "structures found by": "Three supercells of different shapes each had 96 Ni and 96 Si sites. In each, 23 random Ni atoms were replaced by Ag. Each cell was shaken and relaxed on the learned potential PET-MAD, and PBEsol then relaxed its atoms and its cell. The disorder is frozen in, and wasn't annealed. We didn't calculate whether the crystal would hold so much, or would hold it in this form, so a real film may instead have other defects, clusters or a second phase.", "our tests": "We compared about 680 of our results with about 3 defects for each 100 sites, in PBEsol, with the dilute limit by another method and program, which they needn't match exactly. In hosts with ample carriers, about 530 defects with no spin gave a median of 0.99 times that limit, with four fifths between 0.78 and 1.22 times, and all between 0.3 and 2.5. Another 70 weak scatterers, whose limit is under 5 µΩ·cm, gave 0.8 to 2.3 times, and 34 that were run with spin 0.2 to 1.9. In semimetals and other hosts with few carriers, 46 gave 0.1 to 3.3 times. That leaves out the cases that we call unresolved and ten whose guests lay in another place, and no larger amount was compared. The functionals share these errors, so their spread is no bound on them.", "lab check": "This method narrowly passed its lab check on crystals. r²SCAN (or PBEsol, for three with moments) was off by a factor of 1.32 on average, where our limit for passing is 1.35, against the measured residual resistivities of 21 crystals with 2 to 26% of vacancies or solutes. It gave 0.6 to 1.3 times the measured value, but 3.5 times for one nitride whose perfect crystal is unstable. It put in the right order all ten pairs that differ only in amount, and whose measured values differ by over 20%. None had interstitials or exchanged atoms, and none was of NiAl, TiN, Ru, Mo, Rh or Ir.", "doubts": ["Some of these results are doubtful; see the notes after them."], "results": {"r²SCAN": {"the residual resistivity, in µΩ·cm": 21.8, "the same from each cell alone, µΩ·cm": [18.4, 24.7, 22.2], "the same from η of 0.2 to 0.6 eV, µΩ·cm": 25.7, "the same for the perfect crystal, which should give zero, µΩ·cm": 0.9, "states at the Fermi level, per eV and atom": 0.33, "the perfect crystal's states there": 0.26}, "PBEsol": {"the residual resistivity, in µΩ·cm": 20.6, "the same from each cell alone, µΩ·cm": [18.0, 23.2, 20.5], "the same from η of 0.2 to 0.6 eV, µΩ·cm": 24.6, "the same for the perfect crystal, which should give zero, µΩ·cm": 1.0, "states at the Fermi level, per eV and atom": 0.35, "the perfect crystal's states there": 0.27}, "LDA": {"the residual resistivity, in µΩ·cm": 20.2, "the same from each cell alone, µΩ·cm": [17.5, 22.7, 20.4], "the same from η of 0.2 to 0.6 eV, µΩ·cm": 24.3, "the same for the perfect crystal, which should give zero, µΩ·cm": 0.9, "states at the Fermi level, per eV and atom": 0.35, "the perfect crystal's states there": 0.27}}, "the methods' range, as % of their mean": 8, "the resistivity over the number of defects for each 100 of all the sites, µΩ·cm": {"r²SCAN": 1.8, "PBEsol": 1.7, "LDA": 1.7}, "each element's rough share of the states at the Fermi level within the atoms' spheres, in r²SCAN, %": {"Ni": 68, "Si": 23, "Ag": 9}, "the relaxed cells, in PBEsol": {"density, g/cm³": 6.33, "the perfect crystal's density, g/cm³": 6.09, "swelling over the perfect crystal with as many sites, % by volume (unsure by 0.5 points or more)": 9.2, "the largest principal strain of any cell against the perfect crystal, at equal volumes, % (unsure by up to 2 points)": 1.0, "rms move of the atoms from their sites, Å": 0.15, "shortest and typical distance from an atom of the first element to the nearest of the second, Å": {"Ag–Ag": [2.68, 2.78], "Ag–Ni": [2.62, 2.71], "Ag–Si": [2.37, 2.45], "Ni–Ni": [2.54, 2.68], "Ni–Si": [2.18, 2.28], "Si–Si": [2.45, 2.6]}}, "the first cell": {"vectors, Å": [[0.007, 6.811, -11.505], [-10.582, -6.778, -5.727], [-10.581, 6.77, 5.734]], "atoms, Å": [["Si", -14.97, 0.83, -5.25], ["Si", -14.27, 2.66, -2.47], ["Si", -11.34, 2.49, -0.46], ["Si", -12.16, 0.85, -3.5], ["Si", -15.04, 0.82, 0.45], ["Si", -14.22, 9.35, -8.17], ["Si", -11.4, 9.26, -6.14], ["Si", -12.18, 7.59, -9.05], ["Si", -14.89, 4.39, -11.3], ["Si", -13.97, 5.97, -8.22], ["Si", -11.47, 6.03, -6.17], ["Si", -12.05, 4.36, -9.14], ["Si", -15.03, 4.28, -5.12], ["Si", -14.19, 5.92, -2.47], ["Si", -11.59, 6.05, -0.38], ["Si", -12.4, 4.19, -3.45], ["Si", -15.06, 4.33, 0.36], ["Si", -3.69, -0.8, -2.51], ["Si", -11.41, 12.87, -6.12], ["Si", -11.97, 4.37, 2.3], ["Si", -14.7, 7.58, -5.21], ["Si", -3.46, 2.53, -8.1], ["Si", -11.52, 9.32, -0.82], ["Si", -12.27, 7.63, -3.39], ["Si", -9.69, -2.47, -5.23], ["Si", -8.91, -0.84, -2.41], ["Si", -6.29, 5.96, -12.07], ["Si", -6.98, -2.53, -3.34], ["Si", -9.54, 0.96, -11.08], ["Si", -8.83, 2.63, -8.17], ["Si", -6.23, 2.56, -6.51], ["Si", -7.1, 0.8, -9.05], ["Si", -9.62, 0.76, -5.16], ["Si", -8.84, 2.45, -2.32], ["Si", -6.14, 2.53, -0.57], ["Si", -7.02, 0.69, -3.22], ["Si", -9.69, 0.74, 0.38], ["Si", -8.98, 9.33, -8.03], ["Si", -6.22, 9.34, -6.54], ["Si", -7.03, 7.66, -8.95], ["Si", -9.58, 4.28, -10.99], ["Si", -8.91, 5.97, -8.14], ["Si", -6.3, 5.93, -6.21], ["Si", -7.17, 4.31, -9.0], ["Si", -9.71, 4.34, -5.29], ["Si", -8.83, 6.04, -2.47], ["Si", -6.19, 5.93, -0.56], ["Si", -7.0, 4.43, -3.21], ["Si", -9.79, 4.26, 0.51], ["Si", -8.96, 5.94, 3.47], ["Si", -16.91, 5.92, -12.12], ["Si", -6.92, 4.22, 2.55], ["Si", -9.67, 7.56, -5.29], ["Si", -8.99, 9.33, -2.29], ["Si", -16.8, 2.53, -6.19], ["Si", -6.95, 7.47, -3.27], ["Si", -9.67, 7.7, 0.26], ["Si", -19.38, 2.39, -2.44], ["Si", -16.72, 2.47, -0.42], ["Si", -17.49, 0.93, -3.28], ["Si", -9.71, 11.11, -5.28], ["Si", -19.43, 5.94, -8.14], ["Si", -16.87, 5.86, -6.09], ["Si", -17.69, 4.28, -8.88], ["Si", -4.35, 0.69, -5.44], ["Si", -3.57, 2.52, -2.12], ["Si", -11.54, -4.2, -6.44], ["Si", -1.72, 0.64, -3.22], ["Si", -4.37, 0.81, 0.34], ["Si", -14.25, 2.55, -13.78], ["Si", -11.37, 2.55, -12.07], ["Si", -12.28, 0.69, -14.67], ["Si", -4.34, 4.23, -11.15], ["Si", -3.48, 5.94, -8.06], ["Si", -11.66, -0.83, -12.08], ["Si", -1.66, 4.28, -9.14], ["Si", -4.35, 4.41, -5.45], ["Si", -14.24, -0.81, -8.11], ["Si", -11.6, -0.93, -6.06], ["Si", -12.45, -2.45, -8.84], ["Si", -15.06, -2.47, -5.26], ["Si", -14.24, -0.91, -2.52], ["Si", -11.43, 5.87, -11.91], ["Si", -12.26, -2.34, -3.23], ["Si", -14.94, 0.67, -11.14], ["Si", -14.27, 2.43, -7.92], ["Si", -11.47, 2.54, -5.99], ["Si", -12.5, 0.87, -9.0], ["Si", -20.07, 0.76, 0.42], ["Si", -8.77, 2.61, -13.73], ["Si", -6.44, 2.71, -12.03], ["Si", -17.77, 7.7, -9.16], ["Si", -9.59, -2.55, -11.22], ["Si", -8.76, -0.87, -8.21], ["Si", -6.24, -0.72, -6.19], ["Si", -17.48, 4.25, -3.53], ["Ni", -15.8, 0.84, -1.79], ["Ni", -13.32, 2.47, -4.64], ["Ni", -10.54, 2.56, -3.92], ["Ni", -10.6, 2.46, 1.79], ["Ni", -13.13, 7.69, -6.87], ["Ni", -15.83, 4.26, -7.41], ["Ni", -13.2, 5.94, -10.42], ["Ni", -10.55, 5.98, -9.71], ["Ni", -15.87, 4.29, -1.83], ["Ni", -13.23, 5.93, -4.65], ["Ni", -10.64, 5.97, -3.98], ["Ni", -13.25, 4.28, -1.15], ["Ni", -5.25, 4.25, -13.33], ["Ni", -13.32, 5.87, 1.06], ["Ni", -10.55, 6.09, 1.76], ["Ni", -5.24, 0.82, -7.59], ["Ni", -13.21, 9.35, -4.66], ["Ni", -10.59, 9.33, -3.96], ["Ni", -13.18, 7.55, -1.17], ["Ni", -10.48, 4.28, -13.26], ["Ni", -7.97, -0.85, -4.63], ["Ni", -5.38, -0.82, -3.98], ["Ni", -7.92, 4.38, -12.58], ["Ni", -7.99, 2.59, -10.37], ["Ni", -7.93, 0.84, -6.85], ["Ni", -10.54, 0.8, -1.82], ["Ni", -7.9, 0.78, -1.07], ["Ni", -10.51, 7.62, -7.52], ["Ni", -5.31, 2.49, 1.77], ["Ni", -7.92, 7.61, -6.83], ["Ni", -10.52, 4.22, -7.47], ["Ni", -7.98, 6.02, -10.4], ["Ni", -7.95, 4.32, -6.83], ["Ni", -7.99, 5.95, -4.68], ["Ni", -5.31, 5.91, -3.96], ["Ni", -7.93, 4.25, -1.13], ["Ni", -10.5, 11.04, -7.47], ["Ni", -15.97, -0.83, -3.95], ["Ni", -7.95, 11.04, -6.87], ["Ni", -10.56, 7.55, -1.88], ["Ni", -7.87, 7.67, -1.13], ["Ni", -10.5, 7.62, 3.97], ["Ni", -18.55, 2.5, -4.69], ["Ni", -15.93, 2.52, -3.98], ["Ni", -18.4, 0.86, -1.07], ["Ni", -10.55, 11.11, -1.88], ["Ni", -18.54, 5.88, -10.41], ["Ni", -18.42, 4.21, -6.78], ["Ni", -5.24, 0.81, -1.79], ["Ni", -2.58, 0.73, -1.08], ["Ni", -5.23, 7.56, -7.54], ["Ni", -13.17, 0.92, -12.57], ["Ni", -5.26, 4.32, -7.54], ["Ni", -2.65, 5.97, -10.39], ["Ni", -10.57, -0.76, -15.41], ["Ni", -2.57, 4.23, -6.89], ["Ni", -5.23, 4.25, -1.77], ["Ni", -13.28, -0.84, -10.39], ["Ni", -13.27, -2.45, -6.73], ["Ni", -15.76, 4.29, -13.36], ["Ni", -13.34, -0.84, -4.65], ["Ni", -10.6, -0.87, -3.9], ["Ni", -13.11, 4.32, -12.64], ["Ni", -15.86, 0.83, -7.48], ["Ni", -10.58, 2.57, -9.74], ["Ni", -13.2, 0.79, -6.72], ["Ni", -10.48, 0.8, -13.24], ["Ni", -7.98, -4.19, -4.63], ["Ni", -15.94, 2.55, 1.76], ["Ni", -7.87, 0.84, -12.57], ["Ni", -10.53, -2.43, -7.47], ["Ni", -8.03, -0.85, -10.43], ["Ni", -15.92, 6.05, -3.95], ["Ag", -13.16, 0.83, -1.11], ["Ag", -15.86, 7.62, -7.52], ["Ag", -13.26, 2.64, 1.04], ["Ag", -13.16, 4.22, -6.72], ["Ag", -13.05, 11.09, -6.86], ["Ag", -10.55, 0.87, -7.55], ["Ag", -5.35, 2.56, -9.65], ["Ag", -7.92, 2.6, -4.72], ["Ag", -5.29, 2.56, -3.94], ["Ag", -7.98, 2.55, 1.02], ["Ag", -5.33, 5.93, -9.66], ["Ag", -10.57, 4.33, -1.89], ["Ag", -7.98, 5.93, 1.04], ["Ag", -7.95, 9.32, -4.74], ["Ag", -15.9, 2.61, -9.72], ["Ag", -15.95, 5.85, -9.64], ["Ag", -2.67, 2.52, -4.73], ["Ag", -10.67, -4.16, -9.64], ["Ag", -13.24, -4.24, -4.65], ["Ag", -10.61, -4.31, -3.86], ["Ag", -10.67, -0.87, -9.72], ["Ag", -13.25, 2.64, -10.49], ["Ag", -7.85, -2.6, -6.77]]}, "notes_on_the_results": {"doubts": ["In LDA a higher range of η moves the value by over 20%."]}, "run_times": ["relaxations with the learned potential PET-MAD, and not DFT, 4 runs (192 atoms): 35 to 1,362 s each on 4 vCPUs (AMD EPYC).", "PBEsol test for moments, in VASP, 4 runs (192 atoms): 892 to 1,926 s each on 32 vCPUs (AMD EPYC).", "PBEsol relaxation, in VASP, 4 runs (192 atoms): 1,299 to 3,712 s each on 32 vCPUs (AMD EPYC).", "r²SCAN single point with optical matrix elements, in VASP, 6 runs (192 atoms): 1,381 to 3,700 s each on 32 vCPUs (AMD EPYC, Intel Xeon).", "PBEsol single point with optical matrix elements, in VASP, 6 runs (192 atoms): 1,241 to 1,924 s each on 32 vCPUs (AMD EPYC).", "LDA single point with optical matrix elements, in VASP, 6 runs (192 atoms): 884 to 2,356 s each on 32 vCPUs (AMD EPYC, Intel Xeon)."]}